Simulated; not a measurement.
{"formula": "Y4GaBi", "space_group": "C2/c", "property": "relaxed structure and formation energy", "method": {"name": "r²SCAN", "program": "our DFT code", "known_error": "On alloys and other crystals with few anions or none in our tests, it missed measured formation enthalpies by 0.05 eV per atom and volumes by 1.5% on average. Its competing phases and elements may have used any of our builds. Put on one zero, their energies agreed within 0.13 meV per atom in nine of ten, but about one magnetic run in fifty ended in another state."}, "notes": ["A learned potential took the relaxation's first steps, and DFT finished it. No distortion of lower symmetry was looked for, except any that an order of spins or orbitals brings, so the crystal may be unstable against one.", "The values with spin–orbit coupling rest on a further run, with no atom moved and the spins started along c. All the others leave it out. In our tests on six compounds, our DFT code and VASP differed by 0.01 eV per atom on average in the coupling's effect on the formation energy.", "The hull is built from a list of measured and predicted phases of these elements, in the same method. Most of those were relaxed by a learned potential and then loosely by DFT, which in a few left the potential's cell as it was.", "In our tests the cohesive energies of 22 transition metals missed by 0.4 eV per atom on average, and a compound carries its elements' errors in proportion.", "Without spin–orbit coupling, which lowers free atoms of Tl, Pb, Bi and Po, the cohesive energy is too high.", "The states at the Fermi level are averaged over about 0.1 eV.", "A label such as Y1 counts that element's sites, in the structure's order.", "The formation energy is relative to hcp Y (ferromagnetic in r²SCAN, unlike the real metal; the moments lower that metal by about 40 meV per Y atom), α-Ga and rhombohedral Bi.", "Our list of phases has no other structure of this formula, so none was compared.", "r²SCAN can give a metal moments that are too large, or that the real one lacks, and can choose the wrong order."], "values": {"formation_energy_eV_per_atom": -0.595, "energy_above_hull_meV_per_atom": 85, "cohesive_energy_eV_per_atom": 4.2, "band_gap_eV": 0.0, "states_at_fermi_level_per_eV_per_atom": 0.67, "unenhanced_sommerfeld_coefficient_mJ_per_K2_per_mol_of_atoms": 1.57, "density_g_per_cm3": 6.1, "volume_Å3_per_atom": 28.76, "magnetic_order": "ferromagnetic", "kind_of_order_is_decided_in_this_method": true, "net_moment_μB_per_formula_unit": 2.72, "formation_energy_with_spin_orbit_eV_per_atom": -0.58, "band_gap_with_spin_orbit_eV": 0.0, "states_at_fermi_level_with_spin_orbit_per_eV_per_atom": 0.66, "dimensions_of_bonding": 3, "is_polar": false, "nearest_neighbours_Å": {"Y–Ga": 3.01, "Y–Bi": 3.22}, "neighbours": {"Y1": "2 Ga at 3.02 and 3.04 Å, 2 Bi at 3.28 and 3.32 Å and 8 Y at 3.48 to 3.86 Å", "Y2": "2 Ga at 3.01 and 3.06 Å, 3 Bi (1 at 3.22, 1 at 3.42 and 1 at 3.77 Å) and 8 Y at 3.44 to 3.86 Å", "Ga": "8 Y at 3.01 to 3.06 Å and 2 Ga at 3.12 Å", "Bi": "10 Y at 3.22 to 3.77 Å"}, "lowest_mixture_of_other_formulas": [{"formula": "Y5GaBi2", "space_group": "Pnma", "share_of_atoms": 0.667, "formation_energy_eV_per_atom": -0.817, "structure_is_by_analogy": true}, {"formula": "Y3Ga2", "space_group": "I4/mcm", "share_of_atoms": 0.208, "formation_energy_eV_per_atom": -0.653, "structure_is_from": "the Materials Project"}, {"formula": "Y", "share_of_atoms": 0.125}], "energy_above_that_mixture_meV_per_atom": 85}, "structure": {"cell": {"a": 8.889, "b": 13.608, "c": 6.246, "beta": 114}, "sites": [["Y", "8f", 0.1062, 0.1801, 0.065], ["Y", "8f", 0.2101, 0.4182, 0.339], ["Ga", "4e", 0, 0.9998, 0.25], ["Bi", "4e", 0, 0.6184, 0.25]], "relaxed_in": "r²SCAN", "before_relaxation": {"source": "a calculated one from the Alexandria database", "space_group": "C2/c", "cell": {"a": 8.901, "b": 13.666, "c": 6.217, "beta": 114.22}, "sites": [["Y", "8f", 0.1077, 0.1817, 0.0676], ["Y", "8f", 0.2111, 0.4177, 0.3378], ["Ga", "4e", 0, 0.9995, 0.25], ["Bi", "4e", 0, 0.6187, 0.25]]}}, "run_times": {"relaxation_and_ground_state": ["The learned potential PET-MAD, first guess at the structure, which DFT may not use (12 atoms): 11 s on 4 vCPUs (Intel Xeon).", "Our DFT code, r²SCAN single point (12 atoms, 36 k-points, spin-polarised): 50 s on 4 vCPUs (Intel Xeon).", "Our DFT code, r²SCAN single point, 21 runs: from 8 s (12 atoms, 175 k-points, light settings) to 2.6 min (12 atoms, 175 k-points, spin-polarised, light settings) on 16 vCPUs (AMD EPYC), summing to 17 min.", "Our DFT code, r²SCAN relaxation, 2 runs (spin-polarised): 48 s (12 atoms, 126 k-points, 6 steps) and 2.6 min (24 atoms, 60 k-points, 9 steps) on 16 vCPUs (AMD EPYC).", "Our DFT code, r²SCAN single point (12 atoms, 175 k-points, spin-polarised, light settings): 5.0 min on 16 vCPUs (AMD EPYC).", "Our DFT code, r²SCAN single point with band energies (12 atoms, 288 k-points, bands at 186 k-points, spin-polarised): 76 s on 16 vCPUs (AMD EPYC).", "Our DFT code, r²SCAN single point with density of states (12 atoms, 75 k-points, 600-point k-mesh for the density of states, spin-polarised): 32 s on 16 vCPUs (Intel Xeon).", "Our DFT code, r²SCAN+SOC single point with density of states (12 atoms, 75 k-points, 600-point k-mesh for the density of states): 2.1 min on 16 vCPUs (AMD EPYC).", "Together these used 7.9 vCPU-hours."]}}